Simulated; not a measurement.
{"formula": "Ca3Au7Ga4", "space_group": "C2/m", "property": "Mössbauer parameters", "of": {"nucleus": "197Au"}, "method": {"name": "r²SCAN", "program": "dft", "known_error": "Those of linear gold(I) were 11 to 38% too small, and those of square-planar gold(III) up to 1.9 mm/s off, most of all where the measured one is near zero."}, "notes": ["Spin–orbit coupling is left out, which can move the gradients at and beside Au. In our tests it moved some heavy elements' by next to nothing, and Bi's in Bi₂Se₃ by over half.", "Where the asymmetry is near 1, the signs and Vzz's axis say little.", "The line was fitted to shifts from −1.47 to +2.45 mm/s, so one outside that range may be further off."], "caution": "Some of these results are doubtful; see the notes after them.", "structure": {"cell": {"a": 16.359, "b": 4.403, "c": 9.394, "beta": 124.62}, "sites": [["Ca", "2a", 0, 0, 0], ["Ca", "4i", 0.3201, 0, 0.315], ["Au", "2c", 0, 0, 0.5], ["Au", "4i", 0.1352, 0, 0.8705], ["Au", "4i", 0.3152, 0, 0.6848], ["Au", "4i", 0.4979, 0, 0.7273], ["Ga", "4i", 0.128, 0, 0.4085], ["Ga", "4i", 0.3227, 0, 0.9633]], "relaxed_in": "r²SCAN", "starting_structure": "a calculated one from the Alexandria database"}, "values": {"sites": {"Au1": {"isomer_shift_mm_per_s": null, "quadrupole_splitting_mm_per_s": 1.09, "Vzz_1e21_V_per_m2": 9.01, "asymmetry": 0.95, "Vzz_axis": "along b"}, "Au2": {"isomer_shift_mm_per_s": null, "quadrupole_splitting_mm_per_s": 2.39, "Vzz_1e21_V_per_m2": 21.5, "asymmetry": 0.55, "Vzz_axis": "at 70° to its shortest bond (to Ga)"}, "Au3": {"isomer_shift_mm_per_s": null, "quadrupole_splitting_mm_per_s": -1.81, "Vzz_1e21_V_per_m2": -16.9, "asymmetry": 0.18, "Vzz_axis": "along a (towards a neighbouring Au)"}, "Au4": {"isomer_shift_mm_per_s": null, "quadrupole_splitting_mm_per_s": 2.15, "Vzz_1e21_V_per_m2": 18.2, "asymmetry": 0.85, "Vzz_axis": "at 58° to its shortest bond (to Ga)"}}}, "ground_state": {"method": "r²SCAN", "program": "dft", "energy_above_hull_meV_per_atom": 12, "magnetic_order": "none"}, "notes_on_the_results": {"notes": ["The parameters are for atoms at rest. Velocities are for the γ ray of 77.3 keV. The splitting has the sign of eQVzz, for the ground level's tabulated quadrupole moment Q of +547 mb (Stone, IAEA, INDC(NDS)-0833, 2021). A site's number counts its element's sites in the structure's order.", "At Au1 the isomer shift comes out as +2.84 mm/s.", "At Au1, a coarser mesh of k-points changes the quadrupole splitting by 0.07 mm/s.", "At Au2 the isomer shift comes out as +4.22 mm/s.", "At Au3 the isomer shift comes out as +3.91 mm/s.", "At Au4 the isomer shift comes out as +2.24 mm/s.", "By Löwdin's projections in the DFT code, Au2's d orbitals hold 9.62 electrons, and dxy + dx²−y² − (dxz + dyz)/2 − dz² is −0.02, with z along the axis of Vzz; Au3's d orbitals hold 9.61 electrons, and dxy + dx²−y² − (dxz + dyz)/2 − dz² is +0.02, with z along the axis of Vzz; Au4's d orbitals hold 9.66 electrons, and dxy + dx²−y² − (dxz + dyz)/2 − dz² is −0.05, with z along the axis of Vzz. These counts move charge from anions to cations, so they compare only between sites with like neighbours, and to about 0.03 electron. A positive imbalance makes Vzz more positive, but uneven p orbitals, which aren't counted, often outweigh it.", "The isomer shift is against a source in Pt, from the density at the nucleus by a straight line that is fitted to the measured shifts of 12 sites. It misses those by nearly a fifth of their range, so the shift isn't given as a value."]}, "run_times": {"this_property": ["r²SCAN single point with electric field gradients (14 atoms, 675 k-points): 43 s on 16 vCPUs (Intel Xeon).", "r²SCAN single point with electric field gradients on a coarser k-mesh as a check (14 atoms, 324 k-points): 2.2 min on 4 vCPUs (Intel Xeon).", "r²SCAN single point (14 atoms, 324 k-points): 23 s on 16 vCPUs (AMD EPYC).", "Together these used 27 vCPU-minutes."]}}